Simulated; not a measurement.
{"formula": "IrSi3P2", "space_group": "P1", "property": "electronic permittivity and Born charges", "method": {"name": "HSE06 perturbation theory, with the ions held, on the structure from r²SCAN", "program": "dft", "known_error": "In our tests of HSE06 on 19 crystals without moments, the electronic permittivity was typically 2% from the measured one, and at worst 35% too low."}, "notes": ["The indices and the reflectance, at normal incidence, hold well below the gap and above the vibrations, and the polarisability is by Clausius and Mossotti's relation. A single permittivity is a mean over directions, and the single index and the reflectance follow from the mean electronic permittivity. The principal indices are listed lowest first, and the birefringence is their spread.", "Tensors have x along a and y in the plane of a and b, and a Born tensor is that of the atom at its site's listed position, with a row for each direction of the field. An element's sites are numbered in the structure's order.", "The structure's stability wasn't tested in HSE06.", "The values leave out spin–orbit coupling."], "caution": "Some of these results are doubtful; see the notes after them.", "structure": {"cell": {"a": 5.12, "b": 5.512, "c": 7.581, "alpha": 94.83, "beta": 93.4, "gamma": 109.32}, "sites": [["Ir", "1a", 0, 0, 0], ["Ir", "1a", 0.1248, 0.2476, 0.3958], ["Si", "1a", 0.1921, 0.7263, 0.8242], ["Si", "1a", 0.339, 0.998, 0.2262], ["Si", "1a", 0.4796, 0.2811, 0.6398], ["Si", "1a", 0.6946, 0.6108, 0.0847], ["Si", "1a", 0.7762, 0.2468, 0.1703], ["Si", "1a", 0.8132, 0.8711, 0.4942], ["P", "1a", 0.3161, 0.3879, 0.8979], ["P", "1a", 0.4302, 0.6502, 0.3099], ["P", "1a", 0.6303, 0.965, 0.7504], ["P", "1a", 0.9207, 0.5218, 0.5714]], "relaxed_in": "r²SCAN", "starting_structure": "a calculated one from the Alexandria database"}, "values": {"electronic_permittivity": 13.8, "refractive_index": 3.72, "principal_refractive_indices": [3.621, 3.732, 3.805], "birefringence": 0.184, "reflectance_below_the_gap": 0.332, "electronic_polarisability_Å3_per_formula_unit": 19.4, "electronic_permittivity_tensor": [[13.4, -0.3, 0.5], [-0.3, 13.9, 0], [0.5, 0, 14.2]], "born_charges_e": [{"site": "Ir1", "mean": -3.97, "tensor": [[-4.27, 0.38, 0.24], [0.31, -3.43, -0.74], [0.09, -0.59, -4.21]]}, {"site": "Ir2", "mean": -4.13, "tensor": [[-4.57, 0.3, 0.03], [0.19, -3.06, -0.31], [-0.1, -0.29, -4.76]]}, {"site": "Si1", "mean": 2.11, "tensor": [[2.25, -0.02, -0.12], [0.04, 2.21, 0.36], [-0.01, 0.26, 1.86]]}, {"site": "Si2", "mean": 2.06, "tensor": [[2.07, -0.82, 0.31], [-0.56, 2.0, 0.07], [0.16, 0.03, 2.11]]}, {"site": "Si3", "mean": 1.99, "tensor": [[2.15, 0.02, -0.06], [-0.01, 1.74, -0.48], [-0.19, -0.34, 2.07]]}, {"site": "Si4", "mean": 1.39, "tensor": [[1.28, 0.43, -0.1], [0.18, 1.25, 0.25], [-0.09, 0.24, 1.63]]}, {"site": "Si5", "mean": 1.66, "tensor": [[2.16, -0.5, 0.2], [-0.29, 0.97, 0.38], [0.25, 0.27, 1.83]]}, {"site": "Si6", "mean": 2.14, "tensor": [[2.02, -0.15, -0.13], [-0.11, 2.11, -0.03], [0.04, 0.19, 2.31]]}, {"site": "P1", "mean": -0.73, "tensor": [[-0.53, 0, -0.01], [0.21, -0.84, -0.04], [0.09, 0.04, -0.81]]}, {"site": "P2", "mean": -0.84, "tensor": [[-0.71, 0.17, -0.07], [0.14, -1.14, 0.19], [-0.05, 0.08, -0.66]]}, {"site": "P3", "mean": -1.02, "tensor": [[-1.17, 0.29, 0.24], [0.07, -1.01, 0.1], [0.23, 0.2, -0.88]]}, {"site": "P4", "mean": -0.66, "tensor": [[-0.68, -0.09, -0.54], [-0.18, -0.8, 0.26], [-0.43, -0.08, -0.49]]}]}, "ground_state": {"method": "r²SCAN", "program": "dft", "energy_above_hull_meV_per_atom": 84, "magnetic_order": "none"}, "notes_on_the_results": {"notes": ["Those differ slightly, which adds to the error of any difference between the runs, and can by itself fail a check.", "The field's first k-mesh was too coarse, so HSE06's response is from a finer one.", "Where the gap without exact exchange is narrow or closed, as it is here, HSE06's electronic permittivity can be far off.", "The remaining notes are on the crystal's structure and ground state.", "At its size, the gap in r²SCAN is typically 20 to 40% too narrow, by our tests, and can be under half the real one."]}, "run_times": {"this_property": ["HSE06 single point (12 atoms, 48 k-points): 18 s on 16 vCPUs (AMD EPYC).", "HSE06 DFPT permittivity and Born charges with their ground state (12 atoms, 48 k-points): 13 min on 16 vCPUs (AMD EPYC).", "r²SCAN DFPT permittivity and Born charges with their ground state (12 atoms, 48 k-points): 69 s on 16 vCPUs (Intel Xeon).", "r²SCAN DFPT permittivity and Born charges with their ground state (12 atoms, 120 k-points, further k-points of its own for the field's response): 43 s on 16 vCPUs (AMD EPYC).", "HSE06 DFPT permittivity and Born charges with their ground state (12 atoms, 196 k-points, further k-points of its own for the field's response): 14 min on 32 vCPUs (Intel Xeon).", "Together these used 12 vCPU-hours."]}}